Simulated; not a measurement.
{"material": "amorphous SiO₂/largely crystalline HfO₂ with an oxide layer of 75% Al and 25% Te", "family": "dipole layers between amorphous silica and largely crystalline hafnia", "design": {"dopant": "Al", "codopant": "Te", "share": 25}, "added_cations_1e14_per_cm2": {"Al": 5.44, "Te": 1.81}, "method": "Learned potentials made this structure. NEP89 quenched the two films, and PET-MAD relaxed them, and then, with every mass set to 25 u, melted the middle of the stack at 5000 K, held it at 3200 K for 4.5 ps, cooled it to 1400 K in 9 ps and then to 100 K, and relaxed it. r²SCAN at 500 eV (PAW, Γ point, dipole correction) then relaxed it for up to 12 steps, towards 0.12 eV/Å. Atoms tagged 0 stayed where the potentials put them, and those tagged 2 moved as one body. The undoped stacks' and crystalline oxides' values were calculated beforehand in the DFT code, with the same PAW files. A threshold shift is the vacuum step of a blank, which is the same stack with a layer of HfO₂, less this stack's.", "check_against_measurements": "This method missed its check: for six elements, differences between mean shifts were 0.32 V off, where 0.25 was allowed and predicting no change gives 0.44. That supports a large change's direction, and not its size. The other quantities are unchecked. Measured with Al alone, in other stacks: +40 mV for each 10¹⁴/cm² (Suarez-Segovia et al., IEEE Electron Device Letters), and +0.12 V for 0.56 nm of its oxide (Zheng et al., IEEE Transactions on Electron Devices, 2022). No measured shift was compared for Te.", "limits": "There is no silicon channel, gate metal or fixed charge, and the layer was put at the interface by hand. The potentials have no explicit long-range electrostatics. PET-MAD's energies favour large dipoles more than r²SCAN's do, so it probably exaggerates differences between layers. The slab's free faces can set its gap. The melt's height is fixed by an assumed volume for each oxide, which the added thickness mostly repeats.", "note": "This is one small glass. Its step scatters from glass to glass by 0.6 to 1.2 V, depending on the layer, so only the mean of many is a prediction. A state's shares are as the DFT code divides it among the atoms, and another division would give other shares.", "zero_of_the_shifts": "The blank only adds HfO₂ to HfO₂, which should shift nothing, yet its vacuum step lies 0.26 ± 0.05 V from that of the stack with no layer, for an unknown cause. So the zero of these shifts is unsure by about that much, and those from the blank were mostly more negative than the measured ones. This layer's mean shift is negative from the blank and positive from the stack with no layer, so the calculation doesn't show which way it moves a threshold.", "threshold_shift_of_all_cells_V": {"mean": -0.056, "standard_error": 0.079, "cells": 127, "mean_from_the_stack_with_no_layer": 0.21}, "r2SCAN": {"vacuum_step_hafnia_less_silica_eV": -0.907, "slab_gap_eV": 3.582, "highest_filled_state_shares": {"Si": 0.04, "O": 0.76, "Hf": 0.0, "Al": 0.0, "Te": 0.2}, "lowest_empty_state_shares": {"Si": 0.0, "O": 0.45, "Hf": 0.08, "Al": 0.02, "Te": 0.45}, "threshold_shift_V": 0.286, "largest_force_left_eV_per_angstrom": 0.105, "dopants": {"Al": {"effective_coordination_number": 4.4, "oxygen_bond_angstrom": 1.806, "share_of_its_oxygens_on_Si": 0.16, "share_of_its_oxygens_on_Hf": 0.68}, "Te": {"effective_coordination_number": 3.66, "oxygen_bond_angstrom": 1.953, "share_of_its_oxygens_on_Si": 0.5, "share_of_its_oxygens_on_Hf": 0.12}}, "Si_O_Si_bridges": 43, "oxygens_on_one_Si": 10, "O_O_bonds": 0}, "structure_from_the_learned_potentials": {"cell_angstrom": [10.5, 10.5, 29.0], "elements": "Si O O Si Si O O O O Si O O O Si O Si O Si O O O O Si O Si Si Si Si O O Si O O O Si Si Si Si O O O O Si O O O Si O O O O O O O O Si O O O O O O O O O Si O Si O Si O Si O O O Hf O O Hf O Hf Hf Hf O O Hf Hf O Hf O O O Hf O Hf O O O O O Hf Hf O O Hf O Hf O O O O O O Hf Hf O O Hf O O O O O Hf O Hf O O O Hf O Hf O O O Hf Hf O O Hf O O O O O O O Al O Al Te Te O O O O Al O Al Al Al O O O O", "tags": "011110101110101011011100011100110011010010000101001111111101111000100001212211212121211222211211112122212211112111122122121122222212211212112121111111111111111111111", "positions_angstrom": [[6.169, 8.598, 8.521], [0.704, 10.399, 11.621], [10.21, 3.471, 12.483], [9.868, 9.992, 10.86], [0.206, 7.776, 14.157], [3.147, 6.063, 6.762], [4.001, 3.372, 12.022], [7.966, 6.501, 6.018], [5.597, 8.164, 10.034], [8.431, 7.8, 12.145], [0.262, 3.753, 15.112], [3.481, 0.656, 8.181], [2.464, 4.846, 10.732], [1.668, 5.991, 7.452], [6.844, 7.661, 12.536], [1.436, 3.488, 6.152], [1.857, 7.677, 13.876], [1.873, 0.841, 12.214], [7.749, 8.847, 8.712], [1.662, 1.001, 13.801], [5.238, 1.237, 10.203], [1.887, 7.232, 11.415], [9.06, 3.06, 6.498], [9.16, 4.525, 7.142], [2.323, 1.757, 8.369], [9.656, 4.132, 11.082], [7.238, 3.819, 12.659], [1.485, 6.057, 10.394], [2.502, 4.258, 5.139], [5.231, 5.897, 5.362], [8.895, 7.914, 9.354], [9.768, 3.149, 9.797], [0.892, 1.212, 8.89], [1.892, 6.64, 8.931], [5.64, 8.401, 11.66], [9.71, 3.228, 14.009], [6.396, 6.218, 6.505], [2.89, 7.191, 12.679], [6.425, 4.864, 7.443], [9.197, 1.808, 7.532], [9.581, 7.147, 13.126], [5.918, 7.503, 7.361], [6.14, 3.351, 6.866], [2.119, 2.193, 6.816], [5.834, 2.175, 7.935], [3.041, 2.837, 9.357], [3.899, 4.96, 5.789], [1.726, 2.298, 11.487], [10.445, 3.09, 5.558], [4.702, 3.563, 6.116], [3.438, 5.74, 13.092], [3.316, 0.253, 11.802], [0.009, 5.459, 10.66], [0.167, 6.974, 15.582], [4.221, 8.052, 12.365], [2.804, 3.309, 10.887], [6.868, 2.32, 12.204], [9.147, 0.679, 10.026], [7.493, 2.953, 5.983], [5.943, 4.746, 12.982], [8.418, 7.144, 10.683], [10.176, 8.819, 9.758], [8.183, 3.858, 14.037], [9.209, 6.753, 8.349], [0.376, 6.528, 6.531], [5.028, 0.92, 8.6], [8.818, 9.373, 11.938], [9.854, 1.72, 9.014], [5.696, 10.062, 8.1], [9.309, 6.097, 6.901], [1.32, 4.409, 7.512], [4.377, 4.438, 13.275], [7.359, 10.129, 22.043], [9.565, 0.565, 16.721], [2.106, 2.393, 23.808], [5.61, 3.765, 22.333], [9.373, 6.29, 19.786], [6.857, 0.848, 15.313], [3.861, 6.348, 23.436], [3.72, 8.734, 18.073], [2.109, 3.763, 22.336], [5.679, 9.699, 18.307], [9.108, 9.015, 22.336], [7.036, 0.461, 19.191], [5.612, 5.203, 23.859], [7.506, 2.364, 19.613], [2.396, 10.381, 17.998], [7.358, 7.603, 21.852], [0.361, 6.35, 23.436], [0.356, 7.602, 21.851], [9.109, 7.644, 23.809], [5.389, 8.819, 20.142], [0.615, 0.32, 15.334], [5.611, 10.453, 23.859], [2.271, 7.284, 16.606], [6.457, 7.498, 18.206], [9.102, 8.932, 20.234], [9.203, 3.586, 20.236], [2.106, 7.643, 23.811], [0.279, 3.772, 18.248], [2.108, 9.014, 22.337], [7.361, 6.35, 23.435], [3.854, 7.602, 21.852], [7.75, 2.702, 17.312], [0.359, 1.1, 23.434], [0.359, 10.127, 22.045], [0.512, 2.409, 19.824], [5.177, 6.054, 20.065], [2.124, 1.275, 19.481], [2.155, 8.596, 20.324], [0.355, 2.351, 21.849], [4.342, 0.766, 18.377], [2.278, 5.27, 16.176], [0.275, 7.843, 19.626], [7.032, 6.584, 19.875], [9.109, 10.453, 23.859], [3.853, 2.351, 21.85], [3.768, 2.606, 19.4], [0.361, 4.879, 22.046], [2.11, 10.452, 23.86], [4.186, 6.678, 16.369], [5.606, 2.394, 23.805], [2.183, 3.658, 20.239], [3.78, 7.508, 19.756], [2.112, 5.202, 23.861], [3.86, 1.1, 23.434], [9.106, 2.394, 23.805], [3.86, 4.878, 22.046], [5.607, 7.644, 23.807], [9.11, 3.765, 22.333], [7.488, 9.684, 17.165], [7.36, 1.101, 23.432], [3.858, 10.127, 22.046], [9.401, 1.282, 19.436], [1.834, 9.339, 16.253], [5.609, 9.015, 22.335], [1.475, 3.546, 16.661], [7.355, 2.354, 21.849], [5.623, 3.017, 20.041], [9.059, 10.021, 18.474], [9.11, 5.203, 23.859], [5.485, 8.852, 16.015], [7.36, 4.88, 22.043], [1.887, 6.869, 18.499], [8.925, 5.285, 17.11], [9.604, 8.03, 17.817], [0.624, 9.742, 18.689], [9.147, 6.936, 16.55], [1.748, 1.482, 16.723], [5.956, 7.015, 16.535], [7.137, 9.431, 15.261], [5.166, 1.122, 12.107], [7.429, 4.699, 18.983], [4.161, 3.9, 14.762], [8.127, 4.514, 11.469], [9.445, 1.706, 14.565], [9.356, 4.821, 18.869], [10.253, 9.285, 14.406], [7.373, 4.418, 17.204], [8.297, 1.589, 16.005], [4.146, 4.798, 16.311], [7.598, 7.305, 15.763], [3.551, 3.604, 17.622], [5.97, 5.131, 16.538], [6.046, 9.939, 12.007]]}, "structure_after_r2SCAN": {"cell_angstrom": [10.5, 10.5, 29.0], "elements": "Si O O Si Si O O O O Si O O O Si O Si O Si O O O O Si O Si Si Si Si O O Si O O O Si Si Si Si O O O O Si O O O Si O O O O O O O O Si O O O O O O O O O Si O Si O Si O Si O O O Hf O O Hf O Hf Hf Hf O O Hf Hf O Hf O O O Hf O Hf O O O O O Hf Hf O O Hf O Hf O O O O O O Hf Hf O O Hf O O O O O Hf O Hf O O O Hf O Hf O O O Hf Hf O O Hf O O O O O O O Al O Al Te Te O O O O Al O Al Al Al O O O O", "tags": "011110101110101011011100011100110011010010000101001111111101111000100001212211212121211222211211112122212211112111122122121122222212211212112121111111111111111111111", "positions_angstrom": [[6.169, 8.598, 8.521], [0.675, 10.375, 11.608], [10.162, 3.571, 12.36], [9.837, 9.984, 10.848], [0.148, 7.816, 14.054], [3.147, 6.063, 6.762], [3.933, 3.372, 11.942], [7.966, 6.501, 6.018], [5.569, 8.184, 10.021], [8.356, 7.812, 12.105], [0.169, 3.783, 14.972], [3.481, 0.656, 8.181], [2.31, 4.831, 10.73], [1.668, 5.991, 7.452], [6.776, 7.669, 12.514], [1.436, 3.488, 6.152], [1.823, 7.698, 13.852], [1.832, 0.85, 12.176], [7.749, 8.847, 8.712], [1.62, 1.055, 13.752], [5.224, 1.22, 10.197], [1.792, 7.236, 11.41], [9.06, 3.06, 6.498], [9.16, 4.525, 7.142], [2.323, 1.757, 8.369], [9.577, 4.191, 10.966], [7.158, 3.842, 12.528], [1.398, 6.08, 10.368], [2.502, 4.258, 5.139], [5.231, 5.897, 5.362], [8.877, 7.904, 9.352], [9.761, 3.176, 9.723], [0.892, 1.212, 8.89], [1.892, 6.64, 8.931], [5.584, 8.424, 11.642], [9.632, 3.282, 13.86], [6.396, 6.218, 6.505], [2.836, 7.208, 12.636], [6.425, 4.864, 7.443], [9.197, 1.808, 7.532], [9.536, 7.152, 13.037], [5.918, 7.503, 7.361], [6.14, 3.351, 6.866], [2.119, 2.193, 6.816], [5.834, 2.175, 7.935], [3.024, 2.867, 9.325], [3.899, 4.96, 5.789], [1.647, 2.284, 11.421], [10.445, 3.09, 5.558], [4.702, 3.563, 6.116], [3.39, 5.758, 13.019], [3.278, 0.277, 11.761], [-0.106, 5.537, 10.548], [0.076, 7.022, 15.468], [4.152, 8.077, 12.311], [2.715, 3.315, 10.846], [6.804, 2.33, 12.113], [9.139, 0.684, 10.016], [7.493, 2.953, 5.983], [5.865, 4.767, 12.845], [8.324, 7.144, 10.652], [10.16, 8.795, 9.77], [8.104, 3.917, 13.899], [9.209, 6.753, 8.349], [0.376, 6.528, 6.531], [5.028, 0.92, 8.6], [8.74, 9.381, 11.884], [9.854, 1.72, 9.014], [5.696, 10.062, 8.1], [9.309, 6.097, 6.901], [1.32, 4.409, 7.512], [4.312, 4.441, 13.172], [7.182, 10.205, 21.772], [9.363, 0.612, 16.492], [1.929, 2.469, 23.537], [5.433, 3.84, 22.062], [9.205, 6.362, 19.528], [6.711, 0.885, 15.02], [3.684, 6.424, 23.165], [3.589, 8.765, 17.81], [1.932, 3.839, 22.064], [5.487, 9.774, 18.07], [8.932, 9.091, 22.065], [6.827, 0.552, 18.931], [5.435, 5.279, 23.588], [7.327, 2.459, 19.359], [2.21, 10.38, 17.928], [7.181, 7.679, 21.58], [0.184, 6.426, 23.165], [0.18, 7.678, 21.58], [8.932, 7.72, 23.538], [5.213, 8.9, 19.886], [0.492, 0.372, 15.228], [5.434, 10.529, 23.588], [2.178, 7.351, 16.396], [6.309, 7.576, 17.956], [8.871, 8.974, 19.98], [9.044, 3.66, 19.979], [1.929, 7.719, 23.54], [0.138, 3.843, 18.024], [1.932, 9.09, 22.066], [7.184, 6.425, 23.164], [3.677, 7.678, 21.581], [7.596, 2.757, 17.032], [0.182, 1.176, 23.162], [0.182, 10.203, 21.774], [0.337, 2.427, 19.56], [5.058, 6.14, 19.839], [1.968, 1.285, 19.406], [2.025, 8.749, 20.016], [0.178, 2.427, 21.578], [4.141, 0.817, 18.187], [2.181, 5.322, 15.959], [0.103, 7.936, 19.374], [6.916, 6.66, 19.615], [8.932, 10.529, 23.588], [3.676, 2.427, 21.579], [3.597, 2.633, 19.222], [0.184, 4.955, 21.775], [1.933, 10.528, 23.589], [4.079, 6.716, 16.228], [5.43, 2.47, 23.534], [1.993, 3.718, 19.971], [3.64, 7.55, 19.507], [1.935, 5.277, 23.59], [3.683, 1.176, 23.163], [8.93, 2.47, 23.534], [3.683, 4.954, 21.775], [5.43, 7.72, 23.536], [8.933, 3.841, 22.062], [7.276, 9.757, 16.898], [7.183, 1.177, 23.161], [3.682, 10.203, 21.775], [9.18, 1.355, 19.211], [1.664, 9.399, 16.144], [5.432, 9.091, 22.064], [1.395, 3.606, 16.506], [7.178, 2.43, 21.578], [5.447, 3.105, 19.818], [8.82, 10.094, 18.248], [8.934, 5.279, 23.588], [5.357, 8.846, 15.629], [7.183, 4.956, 21.772], [1.706, 6.943, 18.279], [8.805, 5.343, 16.887], [9.417, 8.13, 17.592], [0.369, 9.859, 18.522], [9.016, 6.996, 16.354], [1.554, 1.521, 16.675], [5.849, 7.074, 16.274], [7.026, 9.478, 15.005], [5.118, 1.144, 12.094], [7.272, 4.749, 18.718], [4.078, 3.874, 14.639], [8.026, 4.507, 11.31], [9.342, 1.748, 14.336], [9.218, 4.878, 18.631], [10.201, 9.329, 14.245], [7.257, 4.474, 16.934], [8.133, 1.644, 15.727], [4.033, 4.852, 16.141], [7.503, 7.352, 15.528], [3.42, 3.659, 17.443], [5.865, 5.193, 16.272], [5.982, 9.954, 12.033]]}, "run_times": ["melt and quench of 2 cells with the learned potential PET-MAD, 64 runs (165 atoms): 1,908 to 4,987 s each on 4 vCPUs (AMD EPYC, Intel Xeon).", "r²SCAN relaxation, 128 runs (165 atoms): 108 to 736 s each on 16 vCPUs (AMD EPYC, Intel Xeon).", "HSE06 single point, 4 runs (165 atoms): 373 to 729 s each on 16 vCPUs (AMD EPYC, Intel Xeon)."]}